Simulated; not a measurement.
{"formula": "CuAgAuZn2", "space_group": "Cmcm", "property": "Mössbauer parameters", "of": {"nucleus": "197Au"}, "method": {"name": "r²SCAN", "program": "dft", "known_error": "Those of linear gold(I) were 11 to 38% too small, and those of square-planar gold(III) up to 1.9 mm/s off, most of all where the measured one is near zero."}, "notes": ["Spin–orbit coupling is left out, which can move the gradients at and beside Au. In our tests it moved some heavy elements' by next to nothing, and Bi's in Bi₂Se₃ by over half.", "The line was fitted to shifts from −1.47 to +2.45 mm/s, so one outside that range may be further off."], "structure": {"cell": {"a": 3.955, "b": 19.742, "c": 3.782}, "sites": [["Cu", "4c", 0, 0.1534, 0.25], ["Ag", "4c", 0, 0.9481, 0.25], ["Au", "4c", 0, 0.3431, 0.25], ["Zn", "4c", 0, 0.555, 0.25], ["Zn", "4c", 0, 0.7524, 0.25]], "relaxed_in": "r²SCAN", "starting_structure": "a calculated one from the Alexandria database"}, "values": {"sites": {"Au": {"isomer_shift_mm_per_s": null, "quadrupole_splitting_mm_per_s": -0.58, "Vzz_1e21_V_per_m2": -4.96, "asymmetry": 0.79, "Vzz_axis": "along a"}}}, "ground_state": {"method": "r²SCAN", "program": "dft", "energy_above_hull_meV_per_atom": 36, "magnetic_order": "none"}, "notes_on_the_results": {"notes": ["The parameters are for atoms at rest. Velocities are for the γ ray of 77.3 keV. The splitting has the sign of eQVzz, for the ground level's tabulated quadrupole moment Q of +547 mb (Stone, IAEA, INDC(NDS)-0833, 2021).", "At Au the isomer shift comes out as +2.49 mm/s.", "By Löwdin's projections in the DFT code, Au's d orbitals hold 9.76 electrons, and dxy + dx²−y² − (dxz + dyz)/2 − dz² is 0.00, with z along the axis of Vzz. These counts move charge from anions to cations, so they compare only between sites with like neighbours, and to about 0.03 electron. A positive imbalance makes Vzz more positive, but uneven p orbitals, which aren't counted, often outweigh it.", "The isomer shift is against a source in Pt, from the density at the nucleus by a straight line that is fitted to the measured shifts of 12 sites. It misses those by nearly a fifth of their range, so the shift isn't given as a value."]}, "run_times": {"this_property": ["r²SCAN single point with electric field gradients (10 atoms, 2,700 k-points): 94 s on 4 vCPUs (Intel Xeon).", "r²SCAN single point with electric field gradients on a coarser k-mesh as a check (10 atoms, 1,280 k-points): 99 s on 4 vCPUs (Intel Xeon).", "r²SCAN single point (10 atoms, 640 k-points): 59 s on 4 vCPUs (AMD EPYC).", "Together these used 17 vCPU-minutes."]}}